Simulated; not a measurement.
{"formula": "Cu3Co3Te2O16", "space_group": "P1", "property": "refractive index and optical absorption", "method": {"name": "r²SCAN+U by independent particles, moved to HSE06's gap, without excitons, local fields, phonons or spin–orbit coupling", "program": "dft", "known_error": "We have no test on magnets, and in our tests on 54 other crystals with direct gaps over 1.2 eV, it missed the refractive index measured below the gap by 3% on average."}, "notes": ["HSE06 can hold up moments and open a false gap in a compound that is really a metal, as many with one d electron or a mixed valence are.", "The onsets share the error of HSE06's gap. In our tests on 44 magnetic insulators of 3d metals, HSE06 missed the measured gap, mostly an edge of absorption, by 0.7 eV on average, and was usually too wide.", "Coordinates of k are in the reciprocal axes of the conventional cell.", "The remaining notes are on the crystal's structure and ground state.", "r²SCAN binds monovalent Cu in oxides too weakly against divalent Cu and the metal, by about 0.1 eV for each Cu atom in our test against measurement. So it makes Cu₂O unstable against CuO and Cu, though the real one is stable.", "r²SCAN+U can choose the wrong magnetic order, or give one to a crystal that really has none.", "With a U, an order of the d orbitals can distort a crystal far more than it really does."], "caution": "Some of these results are doubtful; see the notes after them.", "values": {"refractive_index_at_long_wavelengths": 2.91, "electronic_permittivity": 8.44, "refractive_index_at_589_nm": 2.85, "refractive_index_at_589_nm_by_polarisation": {"at 17° from a": 2.94, "at 29° from b": 2.73, "at 54° from c": 2.99}, "birefringence_at_long_wavelengths": 0.484, "birefringence_at_589_nm": 0.259, "abbe_number": null, "onset_of_direct_absorption_at_1_per_μm_eV": 1.53, "onset_above_band_gap_eV": 0.08, "onset_of_direct_absorption_at_10_per_μm_eV": 1.67, "direct_absorption_at_589_nm_per_μm": 32, "efficiency_of_an_ideal_solar_cell_0.5_μm_thick_by_direct_absorption_percent": 29.5}, "structure": {"cell": {"a": 5.774, "b": 9.841, "c": 10.501, "alpha": 62.98, "beta": 75.88, "gamma": 87.95}, "sites": [["Cu", "1a", 0, 0, 0], ["Cu", "1a", 0.007, 0.667, 0.499], ["Cu", "1a", 0.2574, 0.4193, 0.4981], ["Cu", "1a", 0.4992, 0.4995, 0.0009], ["Cu", "1a", 0.5064, 0.167, 0.4994], ["Cu", "1a", 0.7575, 0.919, 0.4985], ["Co", "1a", 0.0086, 0.4992, 0.0022], ["Co", "1a", 0.2553, 0.2542, 0.9989], ["Co", "1a", 0.2595, 0.9142, 0.5049], ["Co", "1a", 0.5087, 0.0012, 0.0014], ["Co", "1a", 0.7562, 0.7558, 0.9984], ["Co", "1a", 0.759, 0.4146, 0.5047], ["Te", "1a", 0.1273, 0.2813, 0.2746], ["Te", "1a", 0.3475, 0.8567, 0.7806], ["Te", "1a", 0.628, 0.7823, 0.2737], ["Te", "1a", 0.8465, 0.3566, 0.7805], ["O", "1a", 0.0373, 0.5417, 0.4086], ["O", "1a", 0.0561, 0.7209, 0.8885], ["O", "1a", 0.0605, 0.2242, 0.8815], ["O", "1a", 0.0895, 0.0649, 0.3757], ["O", "1a", 0.1446, 0.5008, 0.6346], ["O", "1a", 0.1824, 0.9948, 0.6381], ["O", "1a", 0.1827, 0.5041, 0.128], ["O", "1a", 0.2252, 0.042, 0.091], ["O", "1a", 0.2872, 0.4658, 0.898], ["O", "1a", 0.31, 0.9781, 0.8815], ["O", "1a", 0.3346, 0.3179, 0.3767], ["O", "1a", 0.3368, 0.8143, 0.3791], ["O", "1a", 0.4045, 0.7749, 0.6354], ["O", "1a", 0.4141, 0.2757, 0.1276], ["O", "1a", 0.4736, 0.2938, 0.5891], ["O", "1a", 0.4772, 0.7855, 0.1215], ["O", "1a", 0.537, 0.0417, 0.4089], ["O", "1a", 0.5543, 0.2217, 0.8881], ["O", "1a", 0.5616, 0.7256, 0.8818], ["O", "1a", 0.5911, 0.5659, 0.3748], ["O", "1a", 0.6444, 0.0013, 0.6348], ["O", "1a", 0.6827, 0.4956, 0.6377], ["O", "1a", 0.6855, 0.0052, 0.1278], ["O", "1a", 0.7283, 0.5433, 0.0889], ["O", "1a", 0.7894, 0.9672, 0.8991], ["O", "1a", 0.8106, 0.4769, 0.8824], ["O", "1a", 0.8344, 0.8175, 0.3771], ["O", "1a", 0.8365, 0.313, 0.3801], ["O", "1a", 0.9026, 0.2746, 0.6356], ["O", "1a", 0.9169, 0.7778, 0.1264], ["O", "1a", 0.9744, 0.793, 0.5893], ["O", "1a", 0.9757, 0.2849, 0.1214]], "relaxed_in": "r²SCAN+U (U = 2.3 eV on Co)", "starting_structure": "a calculated one from the Alexandria database"}, "ground_state": {"method": "r²SCAN+U", "program": "dft", "energy_above_hull_meV_per_atom": 134, "magnetic_order": "ferrimagnetic"}, "notes_on_the_results": {"notes": ["Every transition is moved up by 1.13 eV, which makes the least direct gap 1.52 eV, as in HSE06. The band gap in HSE06 is 1.45 eV, and without phonons nothing is absorbed between the two.", "The transition across r²SCAN+U's least direct gap, at a point near k = (−0.09, 0.35, 0.19), is forbidden or nearly so: its Kane energy 2|p|²/m is under 0.01 eV. No transition at that point up to 3.0 eV higher has a mean Kane energy of 1 eV.", "The polarisations' onsets lie close together: their spread, from where one reaches 1 per μm to where all do, is 0.03 eV.", "Up to 9 eV, the mean ε₂, smoothed by 0.1 eV, has peaks of 9.6 at 1.9 eV and 5.5 at 4.8 eV.", "Light of 589 nm lies above the direct gap, so the index there is the real part of a complex one, which we haven't tested and which can change fast with the wavelength. The mean index doesn't rise from 656 nm to 486, where it is 3.67 and 2.66, so it has no Abbe number.", "Sunlight (AM1.5G) offers 30.9 mA/cm² above the band gap of 1.45 eV, of which a film 500 nm thick on a mirror, with no reflection at its front, absorbs 27.9 by direct transitions. With only the radiative loss of a perfect absorber with that gap, a film's efficiency would be 29.5%. That is as uncertain as the absorption near the edge.", "The shift exceeds the gap that it corrects, so the strength of the absorption near the edge is uncertain. Where that absorption is strong, the index is uncertain too, even at long wavelengths. In a magnet one shift for all transitions is crude, and those within an ion's own shell, which colour many such crystals, are missing. If p, d or f levels of Te form a band edge, spin–orbit coupling mixes them, which can brighten a weak or forbidden transition, though not one that parity forbids.", "The remaining notes are on the crystal's structure and ground state.", "The crystal's relaxation began in space group Cm with 24 atoms in the primitive cell, and didn't keep that symmetry.", "One compound that might be among its lowest competing phases, Cu₅Co₁₉O₃₂ (structure by analogy, space group R3m, with 56 atoms in its primitive cell), went uncalculated, so the energy above the hull may be too low.", "The ground state's band edges weren't searched for again with spin–orbit coupling, so its gap with that may be too wide.", "The crystal has moments on Cu, which has no U, and in our tests on such compounds the gap in r²SCAN+U was typically a third of HSE06's."]}, "run_times": {"this_property": ["HSE06 single point with band energies, with its SCF unconverged, 2 runs (48 atoms, 16 k-points, bands at 6 k-points, spin-polarised): 9.4 to 20 min each on 32 vCPUs (Intel Xeon).", "PBEsol+U single point, 7 runs (48 atoms, 8 k-points, spin-polarised): 39 s to 4.4 min each on 4 vCPUs, summing to 12 min.", "PBEsol+U search for the lowest filling of the orbitals (48 atoms, 8 k-points, spin-polarised, light settings): 33 min on 16 vCPUs (Intel Xeon).", "HSE06 single point with band energies (48 atoms, 16 k-points, bands at 6 k-points, spin-polarised): 6.1 min on 32 vCPUs (Intel Xeon).", "r²SCAN+U single point with independent-particle optics (48 atoms, 96 k-points, 48-point k-mesh for the optics, 388 bands, k·p interpolation between the k-points, spin-polarised): 5.5 min on 16 vCPUs (AMD EPYC).", "r²SCAN+U single point with independent-particle optics, with its SCF unconverged, 2 runs (48 atoms, 96 k-points, 1 k-point for the optics, 84 empty bands, spin-polarised): 23 to 48 min each on 16 vCPUs (AMD EPYC).", "r²SCAN+U single point with independent-particle optics (48 atoms, 96 k-points, 1 k-point for the optics, 84 empty bands, spin-polarised): 41 min on 32 vCPUs (Intel Xeon).", "Together these used 70 vCPU-hours."]}}